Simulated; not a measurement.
{"formula": "Ta2Se", "space_group": "C2/m", "property": "plasma frequency and Fermi velocity", "method": {"name": "r²SCAN", "program": "The DFT code and BoltzTraP2 26.3.1", "known_error": "In our tests on 28 metals, its plasma frequencies missed the measured ones by 13% in the median and were mostly too high, most of all in the magnets Fe and FeSn, at 1.7 and 2.6 times the measured."}, "notes": ["BoltzTraP2 interpolated the bands from 1840 irreducible k-points. The sums over the Fermi surface are at 300 K, without spin–orbit coupling. The plasma frequency is Drude's, unscreened. All electrons are taken to have one mean free path λ, which isn't calculated. Correlations that make electrons heavier are left out."], "caution": "The crystal's structure or ground state is in some doubt; see the notes after the results.", "values": {"plasma_frequency_eV": 2.7, "rms_fermi_velocity_1e5_m_per_s": 3.25, "resistivity_times_mean_free_path_1e-16_ohm_m2": 23.7, "lowest_plasma_frequency_eV": 2.33, "highest_plasma_frequency_eV": 3.1, "resistivity_times_mean_free_path_along_best_axis_1e-16_ohm_m2": 19.1, "resistivity_times_mean_free_path_along_worst_axis_1e-16_ohm_m2": 28.8}, "structure": {"cell": {"a": 14.067, "b": 3.41, "c": 9.252, "beta": 91.91}, "sites": [["Ta", "4i", 0.0842, 0, 0.1437], ["Ta", "4i", 0.2452, 0, 0.8762], ["Ta", "4i", 0.2797, 0, 0.3764], ["Ta", "4i", 0.4145, 0, 0.0997], ["Se", "4i", 0.0768, 0, 0.6839], ["Se", "4i", 0.3636, 0, 0.6375]], "relaxed_in": "r²SCAN", "starting_structure": "a calculated one from the Alexandria database"}, "ground_state": {"method": "r²SCAN", "program": "dft", "energy_above_hull_meV_per_atom": 47, "magnetic_order": "none"}, "notes_on_the_results": {"notes": ["The plasma frequency is 3.10 eV along b, 2.63 at 12° from a and 2.33 at 12° from the normal to the ab plane, with a root mean square of 2.70. On their own k-mesh, these sums have 0.49 states per eV and atom at the Fermi level.", "The resistivity times λ is 19.1 × 10⁻¹⁶ Ω m² along b, 25.4 at 2° from the normal to the bc plane and 28.8 at 2° from c, with a harmonic mean of 23.7.", "The remaining notes are on the crystal's structure and ground state.", "Another structure of this formula, a measured one (COD 1540056) in space group P4/nmm, lies 41 meV per atom below the crystal."]}, "run_times": {"this_property": ["r²SCAN single point with band energies, 8 runs (12 atoms, 225 k-points): from 14 s (bands at 320 k-points) to 59 s (bands at 920 k-points) on 16 vCPUs (AMD EPYC), summing to 4.4 min.", "BoltzTraP2, band interpolation and Boltzmann transport, 4 runs (12 atoms): from 3 s (8 bands, 111 irreducible k-points) to 16 s (9 bands, 1,840 irreducible k-points) on 4 vCPUs (AMD EPYC), summing to 27 s.", "Together these used 73 vCPU-minutes."]}}